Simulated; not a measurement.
{"formula": "Y3Mg9Rh2", "space_group": "Immm", "property": "electric field gradients and quadrupole couplings", "method": {"name": "r²SCAN", "program": "dft", "known_error": "In our tests on 74 crystals, 83 quadrupole couplings of various elements lay typically 10% from the measured ones, and within 25% four times in five, though small ones can be far off."}, "notes": ["The gradients are for atoms at rest. Vzz is the tensor's principal value of largest size. A coupling is the size of eQVzz/h, for the isotope's tabulated quadrupole moment Q (Stone, IAEA, INDC(NDS)-0833, 2021). A site's number counts its element's sites in the structure's order."], "caution": "Some of these results are doubtful; see the notes after them.", "values": {"sites": {"Y1": {"Vzz_1e21_V_per_m2": -6.65, "asymmetry": 0.95}, "Y2": {"Vzz_1e21_V_per_m2": -7.48, "asymmetry": 0.24}, "Mg1": {"Vzz_1e21_V_per_m2": -1.78, "asymmetry": 0.79, "Vzz_axis": "along a", "isotope": "25Mg", "quadrupole_coupling_size_MHz": 8.59, "highest_NQR_line_MHz": 2.35}, "Mg2": {"Vzz_1e21_V_per_m2": 1.06, "asymmetry": 0.79, "Vzz_axis": "towards a neighbouring Mg", "isotope": "25Mg", "quadrupole_coupling_size_MHz": 5.11, "highest_NQR_line_MHz": 1.4}, "Mg3": {"Vzz_1e21_V_per_m2": 0.81, "asymmetry": 0.8, "Vzz_axis": "towards a neighbouring Mg", "isotope": "25Mg", "quadrupole_coupling_size_MHz": 3.89, "highest_NQR_line_MHz": 1.06}, "Rh": {"Vzz_1e21_V_per_m2": 8.73, "asymmetry": 0.83}}}, "structure": {"cell": {"a": 4.899, "b": 10.7, "c": 12.055}, "sites": [["Y", "2a", 0, 0, 0], ["Y", "4i", 0, 0, 0.3112], ["Mg", "2d", 0.5, 0, 0.5], ["Mg", "8l", 0, 0.2787, 0.1271], ["Mg", "8l", 0, 0.3614, 0.369], ["Rh", "4h", 0, 0.154, 0.5]], "relaxed_in": "r²SCAN", "starting_structure": "a calculated one from the Alexandria database"}, "ground_state": {"method": "r²SCAN", "program": "dft", "energy_above_hull_meV_per_atom": 98, "magnetic_order": "none"}, "notes_on_the_results": {"notes": ["At Y1, Y2 and Rh, a coarser mesh of k-points may change the gradient by up to a quarter, or by 0.04 × 10²¹ V/m² where it is small.", "Where the asymmetry is near 1, Vzz's sign and axis say little."]}, "run_times": {"this_property": ["r²SCAN single point with electric field gradients, 2 runs (14 atoms): 14 s (320 k-points) and 26 s (640 k-points) on 16 vCPUs (Intel Xeon)."]}}